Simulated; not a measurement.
{"formula": "Ni3(PO4)2·8H2O", "space_group": "C2/m", "property": "infrared spectrum", "method": {"name": "r²SCAN+U+rVV10 (U = 2.4 eV on Ni), from the harmonic vibrations at Γ and the Born charges, with those charges from Berry phases, and with the electronic permittivity in HSE06", "program": "dft", "known_error": "In our tests of r²SCAN on 200 measured infrared and Raman lines of 41 crystals, half of the frequencies were within 1.6% and nine in ten within 7%, soft ones worst, but no intensity was compared with a measurement; none of those tests was on a magnet."}, "notes": ["In our tests HSE06's electronic permittivity was 5% below the measured one in MnO, and 7 to 25% below PBEsol+U's in four oxides.", "By symmetry, the optical modes are 28Ag + 26Bg, seen in Raman spectra alone; and 25Au + 29Bu, seen in infrared spectra alone.", "Only a few kinds of bond are examined in naming a mode's motion, so it may also stretch others.", "The lines are at their harmonic, transverse frequencies. Stability away from Γ wasn't calculated. Intensities are areas, averaged over directions and for a mole of the formula as it's written. A relative one has the largest as 100, and is null where symmetry forbids the line. Brackets give the direction of the field that is absorbed. Only the main shares of the kinetic energy are given.", "Harmonic stretches of bonds to H lie several per cent above the real ones.", "The remaining notes are on the crystal's structure and ground state.", "In our tests on oxides of divalent Mn or Ni, the gap in r²SCAN with a U was mostly too narrow, by up to 1.8 eV.", "r²SCAN+U+rVV10 can choose the wrong magnetic order, or give one to a crystal that really has none."], "caution": "Some of these results are doubtful; see the notes after them.", "structure": {"cell": {"a": 9.88, "b": 12.878, "c": 4.61, "beta": 104.67}, "sites": [["Ni", "2a", 0, 0, 0], ["Ni", "4g", 0, 0.3871, 0], ["H", "8j", 0.0365, 0.2162, 0.2765], ["H", "8j", 0.1248, 0.0824, 0.6389], ["H", "8j", 0.1287, 0.3018, 0.4839], ["H", "8j", 0.1887, 0.1298, 0.9592], ["P", "4i", 0.3141, 0, 0.3841], ["O", "4i", 0.1557, 0, 0.3818], ["O", "4i", 0.3967, 0, 0.7154], ["O", "8j", 0.0985, 0.1166, 0.8102], ["O", "8j", 0.1031, 0.2727, 0.2798], ["O", "8j", 0.1572, 0.3995, 0.7724]], "relaxed_in": "r²SCAN+U+rVV10 (U = 2.4 eV on Ni)", "starting_structure": "a measured one from the Crystallography Open Database"}, "values": {"infrared_active_lines": 54, "strongest_line_cm-1": 3189, "its_intensity_km_per_mol": 6970, "total_intensity_km_per_mol": 37506, "highest_polar_longitudinal_frequency_cm-1": 3528, "lines": [{"frequency_cm-1": 88, "symmetry": "Bg", "relative_intensity": null, "raman_active": true, "kinetic_energy": "O 69%"}, {"frequency_cm-1": 121, "symmetry": "Au (∥ b)", "relative_intensity": 0, "raman_active": false, "kinetic_energy": "Ni 55%, O 41%"}, {"frequency_cm-1": 132, "symmetry": "Bu (⊥ b)", "relative_intensity": 0, "raman_active": false, "kinetic_energy": "Ni 54%, O 41%"}, {"frequency_cm-1": 142, "symmetry": "Bg", "relative_intensity": null, "raman_active": true, "kinetic_energy": "Ni 53%, O 42%"}, {"frequency_cm-1": 146, "symmetry": "Ag", "relative_intensity": null, "raman_active": true, "kinetic_energy": "O 81%, P 16%", "motion": "shifts PO₄ groups"}, {"frequency_cm-1": 168, "symmetry": "Bu (⊥ b)", "relative_intensity": 0, "raman_active": false, "kinetic_energy": "O 66%, Ni 24%", "motion": "shifts H₂O groups"}, {"frequency_cm-1": 169, "symmetry": "Bg", "relative_intensity": null, "raman_active": true, "kinetic_energy": "Ni 63%, O 32%"}, {"frequency_cm-1": 184, "symmetry": "Ag", "relative_intensity": null, "raman_active": true, "kinetic_energy": "O 59%, Ni 28%"}, {"frequency_cm-1": 185, "symmetry": "Au (∥ b)", "relative_intensity": 0, "raman_active": false, "kinetic_energy": "O 91%", "motion": "shifts H₂O groups"}, {"frequency_cm-1": 196, "symmetry": "Bu (⊥ b)", "relative_intensity": 0, "raman_active": false, "kinetic_energy": "O 55%, Ni 36%", "motion": "shifts H₂O groups"}, {"frequency_cm-1": 199, "symmetry": "Ag", "relative_intensity": null, "raman_active": true, "kinetic_energy": "O 81%", "motion": "shifts H₂O groups"}, {"frequency_cm-1": 200, "symmetry": "Bg", "relative_intensity": null, "raman_active": true, "kinetic_energy": "O 68%"}, {"frequency_cm-1": 205, "symmetry": "Au (∥ b)", "relative_intensity": 0, "raman_active": false, "kinetic_energy": "O 55%, Ni 33%"}, {"frequency_cm-1": 211, "symmetry": "Bu (⊥ b)", "relative_intensity": 2, "raman_active": false, "kinetic_energy": "O 69%, Ni 18%", "motion": "shifts H₂O groups"}, {"frequency_cm-1": 213, "symmetry": "Bg", "relative_intensity": null, "raman_active": true, "kinetic_energy": "O 84%", "motion": "shifts H₂O groups"}, {"frequency_cm-1": 220, "symmetry": "Ag", "relative_intensity": null, "raman_active": true, "kinetic_energy": "O 72%, Ni 18%"}, {"frequency_cm-1": 237, "symmetry": "Au (∥ b)", "relative_intensity": 0, "raman_active": false, "kinetic_energy": "O 80%", "motion": "shifts H₂O groups"}, {"frequency_cm-1": 242, "symmetry": "Bg", "relative_intensity": null, "raman_active": true, "kinetic_energy": "O 81%", "motion": "shifts H₂O groups"}, {"frequency_cm-1": 249, "symmetry": "Bu (⊥ b)", "relative_intensity": 3, "raman_active": false, "kinetic_energy": "O 56%, Ni 40%"}, {"frequency_cm-1": 249, "symmetry": "Au (∥ b)", "relative_intensity": 1, "raman_active": false, "kinetic_energy": "O 74%", "motion": "shifts H₂O groups"}, {"frequency_cm-1": 252, "symmetry": "Bg", "relative_intensity": null, "raman_active": true, "kinetic_energy": "O 88%", "motion": "shifts H₂O groups"}, {"frequency_cm-1": 259, "symmetry": "Ag", "relative_intensity": null, "raman_active": true, "kinetic_energy": "O 75%", "motion": "shifts H₂O groups"}, {"frequency_cm-1": 261, "symmetry": "Bu (⊥ b)", "relative_intensity": 3, "raman_active": false, "kinetic_energy": "O 43%, Ni 41%"}, {"frequency_cm-1": 268, "symmetry": "Au (∥ b)", "relative_intensity": 0, "raman_active": false, "kinetic_energy": "O 84%", "motion": "shifts H₂O groups"}, {"frequency_cm-1": 271, "symmetry": "Ag", "relative_intensity": null, "raman_active": true, "kinetic_energy": "O 79%", "motion": "shifts H₂O groups"}, {"frequency_cm-1": 277, "symmetry": "Bg", "relative_intensity": null, "raman_active": true, "kinetic_energy": "O 92%", "motion": "shifts H₂O groups"}, {"frequency_cm-1": 284, "symmetry": "Au (∥ b)", "relative_intensity": 0, "raman_active": false, "kinetic_energy": "O 90%"}, {"frequency_cm-1": 290, "symmetry": "Bu (⊥ b)", "relative_intensity": 3, "raman_active": false, "kinetic_energy": "O 57%, Ni 36%"}, {"frequency_cm-1": 291, "symmetry": "Bg", "relative_intensity": null, "raman_active": true, "kinetic_energy": "O 86%", "motion": "turns PO₄ groups"}, {"frequency_cm-1": 299, "symmetry": "Ag", "relative_intensity": null, "raman_active": true, "kinetic_energy": "O 77%"}, {"frequency_cm-1": 312, "symmetry": "Bu (⊥ b)", "relative_intensity": 2, "raman_active": false, "kinetic_energy": "O 82%", "motion": "shifts H₂O groups"}, {"frequency_cm-1": 316, "symmetry": "Au (∥ b)", "relative_intensity": 0, "raman_active": false, "kinetic_energy": "O 81%"}, {"frequency_cm-1": 325, "symmetry": "Bu (⊥ b)", "relative_intensity": 2, "raman_active": false, "kinetic_energy": "O 73%", "motion": "stretches Ni–O"}, {"frequency_cm-1": 325, "symmetry": "Bg", "relative_intensity": null, "raman_active": true, "kinetic_energy": "O 84%"}, {"frequency_cm-1": 331, "symmetry": "Ag", "relative_intensity": null, "raman_active": true, "kinetic_energy": "O 82%", "motion": "shifts H₂O groups"}, {"frequency_cm-1": 353, "symmetry": "Bu (⊥ b)", "relative_intensity": 3, "raman_active": false, "kinetic_energy": "O 64%, Ni 31%", "motion": "shifts H₂O groups"}, {"frequency_cm-1": 361, "symmetry": "Ag", "relative_intensity": null, "raman_active": true, "kinetic_energy": "O 90%", "motion": "shifts H₂O groups"}, {"frequency_cm-1": 368, "symmetry": "Au (∥ b)", "relative_intensity": 3, "raman_active": false, "kinetic_energy": "O 70%, Ni 22%", "motion": "shifts H₂O groups"}, {"frequency_cm-1": 376, "symmetry": "Bg", "relative_intensity": null, "raman_active": true, "kinetic_energy": "O 77%, Ni 18%", "motion": "shifts H₂O groups"}, {"frequency_cm-1": 384, "symmetry": "Bu (⊥ b)", "relative_intensity": 2, "raman_active": false, "kinetic_energy": "O 74%, Ni 18%", "motion": "shifts H₂O groups"}, {"frequency_cm-1": 392, "symmetry": "Au (∥ b)", "relative_intensity": 0, "raman_active": false, "kinetic_energy": "O 82%", "motion": "shifts H₂O groups"}, {"frequency_cm-1": 404, "symmetry": "Ag", "relative_intensity": null, "raman_active": true, "kinetic_energy": "O 75%, Ni 18%", "motion": "shifts H₂O groups"}, {"frequency_cm-1": 462, "symmetry": "Bg", "relative_intensity": null, "raman_active": true, "kinetic_energy": "O 93%", "motion": "bends PO₄ groups"}, {"frequency_cm-1": 475, "symmetry": "Ag", "relative_intensity": null, "raman_active": true, "kinetic_energy": "O 92%", "motion": "bends PO₄ groups"}, {"frequency_cm-1": 477, "symmetry": "Bu (⊥ b)", "relative_intensity": 0, "raman_active": false, "kinetic_energy": "O 89%", "motion": "bends PO₄ groups"}, {"frequency_cm-1": 493, "symmetry": "Au (∥ b)", "relative_intensity": 1, "raman_active": false, "kinetic_energy": "O 88%", "motion": "bends PO₄ groups"}, {"frequency_cm-1": 535, "symmetry": "Bu (⊥ b)", "relative_intensity": 4, "raman_active": false, "kinetic_energy": "O 68%, P 24%", "motion": "bends PO₄ groups"}, {"frequency_cm-1": 559, "symmetry": "Ag", "relative_intensity": null, "raman_active": true, "kinetic_energy": "O 67%, P 22%", "motion": "bends PO₄ groups"}, {"frequency_cm-1": 559, "symmetry": "Bu (⊥ b)", "relative_intensity": 4, "raman_active": false, "kinetic_energy": "O 59%, H 20%, P 19%", "motion": "bends PO₄ groups"}, {"frequency_cm-1": 571, "symmetry": "Bg", "relative_intensity": null, "raman_active": true, "kinetic_energy": "O 70%, P 16%", "motion": "bends PO₄ groups"}, {"frequency_cm-1": 574, "symmetry": "Ag", "relative_intensity": null, "raman_active": true, "kinetic_energy": "O 78%, P 17%", "motion": "bends PO₄ groups"}, {"frequency_cm-1": 575, "symmetry": "Au (∥ b)", "relative_intensity": 14, "raman_active": false, "kinetic_energy": "O 75%", "motion": "bends PO₄ groups"}, {"frequency_cm-1": 619, "symmetry": "Bu (⊥ b)", "relative_intensity": 14, "raman_active": false, "kinetic_energy": "H 90%", "motion": "turns H₂O groups"}, {"frequency_cm-1": 650, "symmetry": "Bg", "relative_intensity": null, "raman_active": true, "kinetic_energy": "H 93%", "motion": "turns H₂O groups"}, {"frequency_cm-1": 652, "symmetry": "Au (∥ b)", "relative_intensity": 3, "raman_active": false, "kinetic_energy": "H 89%", "motion": "turns H₂O groups"}, {"frequency_cm-1": 664, "symmetry": "Ag", "relative_intensity": null, "raman_active": true, "kinetic_energy": "H 92%", "motion": "turns H₂O groups"}, {"frequency_cm-1": 673, "symmetry": "Bg", "relative_intensity": null, "raman_active": true, "kinetic_energy": "H 88%", "motion": "turns H₂O groups"}, {"frequency_cm-1": 679, "symmetry": "Bu (⊥ b)", "relative_intensity": 6, "raman_active": false, "kinetic_energy": "H 81%, O 16%", "motion": "turns H₂O groups"}, {"frequency_cm-1": 714, "symmetry": "Au (∥ b)", "relative_intensity": 5, "raman_active": false, "kinetic_energy": "H 95%", "motion": "turns H₂O groups"}, {"frequency_cm-1": 733, "symmetry": "Ag", "relative_intensity": null, "raman_active": true, "kinetic_energy": "H 89%", "motion": "turns H₂O groups"}, {"frequency_cm-1": 754, "symmetry": "Bu (⊥ b)", "relative_intensity": 4, "raman_active": false, "kinetic_energy": "H 88%", "motion": "turns H₂O groups"}, {"frequency_cm-1": 757, "symmetry": "Bg", "relative_intensity": null, "raman_active": true, "kinetic_energy": "H 92%", "motion": "turns H₂O groups"}, {"frequency_cm-1": 779, "symmetry": "Au (∥ b)", "relative_intensity": 21, "raman_active": false, "kinetic_energy": "H 85%", "motion": "turns H₂O groups"}, {"frequency_cm-1": 817, "symmetry": "Ag", "relative_intensity": null, "raman_active": true, "kinetic_energy": "H 87%", "motion": "turns H₂O groups"}, {"frequency_cm-1": 840, "symmetry": "Bu (⊥ b)", "relative_intensity": 7, "raman_active": false, "kinetic_energy": "H 89%", "motion": "turns H₂O groups"}, {"frequency_cm-1": 843, "symmetry": "Bg", "relative_intensity": null, "raman_active": true, "kinetic_energy": "H 93%", "motion": "turns H₂O groups"}, {"frequency_cm-1": 887, "symmetry": "Au (∥ b)", "relative_intensity": 0, "raman_active": false, "kinetic_energy": "H 89%", "motion": "turns H₂O groups"}, {"frequency_cm-1": 908, "symmetry": "Bg", "relative_intensity": null, "raman_active": true, "kinetic_energy": "H 88%", "motion": "turns H₂O groups"}, {"frequency_cm-1": 909, "symmetry": "Ag", "relative_intensity": null, "raman_active": true, "kinetic_energy": "H 81%, O 17%", "motion": "turns H₂O groups"}, {"frequency_cm-1": 916, "symmetry": "Au (∥ b)", "relative_intensity": 13, "raman_active": false, "kinetic_energy": "H 89%", "motion": "turns H₂O groups"}, {"frequency_cm-1": 919, "symmetry": "Bu (⊥ b)", "relative_intensity": 4, "raman_active": false, "kinetic_energy": "O 62%, H 38%", "motion": "stretches P–O symmetrically"}, {"frequency_cm-1": 927, "symmetry": "Ag", "relative_intensity": null, "raman_active": true, "kinetic_energy": "O 70%, H 28%", "motion": "stretches P–O symmetrically"}, {"frequency_cm-1": 945, "symmetry": "Bu (⊥ b)", "relative_intensity": 20, "raman_active": false, "kinetic_energy": "O 49%, H 34%, P 17%", "motion": "stretches P–O antisymmetrically"}, {"frequency_cm-1": 946, "symmetry": "Au (∥ b)", "relative_intensity": 2, "raman_active": false, "kinetic_energy": "H 95%", "motion": "turns H₂O groups"}, {"frequency_cm-1": 951, "symmetry": "Bg", "relative_intensity": null, "raman_active": true, "kinetic_energy": "H 93%", "motion": "turns H₂O groups"}, {"frequency_cm-1": 968, "symmetry": "Bu (⊥ b)", "relative_intensity": 20, "raman_active": false, "kinetic_energy": "O 53%, P 27%, H 19%", "motion": "stretches P–O antisymmetrically"}, {"frequency_cm-1": 980, "symmetry": "Ag", "relative_intensity": null, "raman_active": true, "kinetic_energy": "O 49%, P 29%, H 22%", "motion": "stretches P–O antisymmetrically"}, {"frequency_cm-1": 1010, "symmetry": "Ag", "relative_intensity": null, "raman_active": true, "kinetic_energy": "H 67%, O 24%", "motion": "turns H₂O groups"}, {"frequency_cm-1": 1025, "symmetry": "Bu (⊥ b)", "relative_intensity": 15, "raman_active": false, "kinetic_energy": "O 45%, P 30%, H 25%", "motion": "stretches P–O antisymmetrically"}, {"frequency_cm-1": 1032, "symmetry": "Bg", "relative_intensity": null, "raman_active": true, "kinetic_energy": "O 50%, P 43%", "motion": "stretches P–O antisymmetrically"}, {"frequency_cm-1": 1038, "symmetry": "Ag", "relative_intensity": null, "raman_active": true, "kinetic_energy": "O 52%, P 32%, H 16%", "motion": "stretches P–O antisymmetrically"}, {"frequency_cm-1": 1053, "symmetry": "Bu (⊥ b)", "relative_intensity": 2, "raman_active": false, "kinetic_energy": "H 79%", "motion": "turns H₂O groups"}, {"frequency_cm-1": 1063, "symmetry": "Au (∥ b)", "relative_intensity": 8, "raman_active": false, "kinetic_energy": "O 47%, P 42%", "motion": "stretches P–O antisymmetrically"}, {"frequency_cm-1": 1083, "symmetry": "Ag", "relative_intensity": null, "raman_active": true, "kinetic_energy": "H 75%, O 16%", "motion": "turns H₂O groups"}, {"frequency_cm-1": 1605, "symmetry": "Bg", "relative_intensity": null, "raman_active": true, "kinetic_energy": "H 94%", "motion": "bends H₂O groups"}, {"frequency_cm-1": 1610, "symmetry": "Bu (⊥ b)", "relative_intensity": 6, "raman_active": false, "kinetic_energy": "H 94%", "motion": "bends H₂O groups"}, {"frequency_cm-1": 1652, "symmetry": "Bg", "relative_intensity": null, "raman_active": true, "kinetic_energy": "H 94%", "motion": "bends H₂O groups"}, {"frequency_cm-1": 1671, "symmetry": "Au (∥ b)", "relative_intensity": 0, "raman_active": false, "kinetic_energy": "H 94%", "motion": "bends H₂O groups"}, {"frequency_cm-1": 1675, "symmetry": "Bu (⊥ b)", "relative_intensity": 7, "raman_active": false, "kinetic_energy": "H 94%", "motion": "bends H₂O groups"}, {"frequency_cm-1": 1683, "symmetry": "Ag", "relative_intensity": null, "raman_active": true, "kinetic_energy": "H 94%", "motion": "bends H₂O groups"}, {"frequency_cm-1": 1701, "symmetry": "Au (∥ b)", "relative_intensity": 0, "raman_active": false, "kinetic_energy": "H 95%", "motion": "bends H₂O groups"}, {"frequency_cm-1": 1707, "symmetry": "Ag", "relative_intensity": null, "raman_active": true, "kinetic_energy": "H 95%", "motion": "bends H₂O groups"}, {"frequency_cm-1": 3114, "symmetry": "Bg", "relative_intensity": null, "raman_active": true, "kinetic_energy": "H 93%", "motion": "stretches O–H"}, {"frequency_cm-1": 3117, "symmetry": "Au (∥ b)", "relative_intensity": 28, "raman_active": false, "kinetic_energy": "H 93%", "motion": "stretches O–H"}, {"frequency_cm-1": 3185, "symmetry": "Ag", "relative_intensity": null, "raman_active": true, "kinetic_energy": "H 93%", "motion": "stretches O–H"}, {"frequency_cm-1": 3189, "symmetry": "Bu (⊥ b)", "relative_intensity": 100, "raman_active": false, "kinetic_energy": "H 93%", "motion": "stretches O–H antisymmetrically"}, {"frequency_cm-1": 3215, "symmetry": "Bg", "relative_intensity": null, "raman_active": true, "kinetic_energy": "H 94%", "motion": "stretches O–H"}, {"frequency_cm-1": 3225, "symmetry": "Bu (⊥ b)", "relative_intensity": 97, "raman_active": false, "kinetic_energy": "H 95%", "motion": "stretches O–H"}, {"frequency_cm-1": 3234, "symmetry": "Au (∥ b)", "relative_intensity": 3, "raman_active": false, "kinetic_energy": "H 95%", "motion": "stretches O–H"}, {"frequency_cm-1": 3239, "symmetry": "Ag", "relative_intensity": null, "raman_active": true, "kinetic_energy": "H 94%", "motion": "stretches O–H"}, {"frequency_cm-1": 3357, "symmetry": "Bg", "relative_intensity": null, "raman_active": true, "kinetic_energy": "H 95%", "motion": "stretches O–H"}, {"frequency_cm-1": 3363, "symmetry": "Au (∥ b)", "relative_intensity": 14, "raman_active": false, "kinetic_energy": "H 95%", "motion": "stretches O–H"}, {"frequency_cm-1": 3368, "symmetry": "Ag", "relative_intensity": null, "raman_active": true, "kinetic_energy": "H 95%", "motion": "stretches O–H"}, {"frequency_cm-1": 3377, "symmetry": "Bu (⊥ b)", "relative_intensity": 29, "raman_active": false, "kinetic_energy": "H 95%", "motion": "stretches O–H"}, {"frequency_cm-1": 3485, "symmetry": "Bu (⊥ b)", "relative_intensity": 12, "raman_active": false, "kinetic_energy": "H 93%", "motion": "stretches O–H"}, {"frequency_cm-1": 3489, "symmetry": "Bg", "relative_intensity": null, "raman_active": true, "kinetic_energy": "H 94%", "motion": "stretches O–H"}, {"frequency_cm-1": 3492, "symmetry": "Au (∥ b)", "relative_intensity": 46, "raman_active": false, "kinetic_energy": "H 94%", "motion": "stretches O–H"}, {"frequency_cm-1": 3506, "symmetry": "Ag", "relative_intensity": null, "raman_active": true, "kinetic_energy": "H 94%", "motion": "stretches O–H"}]}, "ground_state": {"method": "r²SCAN+U+rVV10", "program": "dft", "energy_above_hull_meV_per_atom": 0, "magnetic_order": "antiferromagnetic"}, "notes_on_the_results": {"notes": ["The second strongest line, at 3225 cm⁻¹, is 97% as strong as the strongest, so a small error could make them change places.", "The Born charges, as means over directions and each element's atoms, are 2.03 for Ni, 0.64 for H, 3.44 for P and −1.46 for O. A line's dipole needn't follow from the mean Born charges, since their principal values run from 0.29 to 1.40 for H and from −2.82 to −0.73 for O."]}, "run_times": {"this_property": ["r²SCAN+U+rVV10 finite-difference Γ-point phonons with their ground state (74 atoms, 18 k-points, spin-polarised): 24 min on 16 vCPUs (AMD EPYC).", "r²SCAN+U+rVV10 single point with Berry-phase polarisation, 61 runs (74 atoms, 3×3×3 k-mesh, spin-polarised): 18 to 72 s each on 16 vCPUs (AMD EPYC), summing to 50 min.", "HSE06 single point (74 atoms, 9 k-points, spin-polarised): 48 s on 16 vCPUs (AMD EPYC).", "HSE06 DFPT permittivity and Born charges with their ground state (74 atoms, 9 k-points, further k-points of its own for the field's response, spin-polarised): 6.1 min on 32 vCPUs (Intel Xeon).", "Together these used 23 vCPU-hours."]}}